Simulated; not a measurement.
{"series": "Guests between the atoms in PbTiO3 (P4mm)", "what_changes": "the guest", "about": "These values are gathered from the members' own records, and the series may have further members that aren't given here. A pair of members is compared in the methods that have both. The methods disagree on it if two put it in opposite orders, each by more than any stated margin, and it's otherwise too close to tell if one is within that margin. Signs are counted likewise. A percentage is null where the mean size is within the margin. Agreement between methods doesn't show that they're right.", "quantities": [{"quantity": "the donor level, at which it stops being positive, in eV below the conduction-band bottom", "methods_and_checks": ["Each member is one guest atom in a supercell at one k-point, corrected for the cell's size, and usually by a larger cell in r²SCAN, which in narrow gaps has four. With VASP its structures were searched for in PBEsol and relaxed in r²SCAN, with rVV10 where that is named. The hybrids HSE06 and DD-RSH-CAM, in our DFT code, start mainly from those and from each other's, and r²SCAN's levels are set against HSE06's band edges, so the three aren't independent. Spin–orbit coupling is left out. Where an element has several sites, members may be on different ones. A value that isn't settled is left out, and the members' own records have further doubts. On 104 measured levels r²SCAN was 14% of the gap off on average, which passed our mark. It missed on 3d metals on a site and in Ge. On 105 measured levels HSE06 was 13% of the gap off on average, which passed our mark. It missed on 3d metals on a site, on interstitials and in Ge. On 98 measured levels DD-RSH-CAM was 16% of the gap off on average, which passed our mark. It missed on 3d metals on a site, on interstitials, in Ge, on single acceptors, on interstitial hydrogen and on 3d metals. The tests of the method as it's run here weren't blind: the calculation, and our rules for which values count, were refined after results on those cases had been seen, though nothing was fitted to them. In earlier blind tests against measurement, all three passed our mark on hydrogen and missed it on single donors, and r²SCAN passed it on 3d metals and missed it on single acceptors. A level in the gap is never negative, so the tally of signs says nothing here."], "members": [{"member": "H", "note": "It is (+1/−1) in r²SCAN.", "r²SCAN": 0.34, "HSE06": 0.34, "DD-RSH-CAM": 1.03}, {"member": "Li", "note": "A hydrogen-like model gives it in each method.", "r²SCAN": 0.01, "HSE06": 0.01, "DD-RSH-CAM": 0.01}, {"member": "C", "note": "It is (+2/0) in r²SCAN. It is (+4/0) in HSE06. It is (+3/−1) in DD-RSH-CAM. It was also given starting structures that our other runs suggested, which other members may have lacked. At a charge of −4 it has taken one O's site in r²SCAN, so the atom without a site is the host's.", "r²SCAN": 1.02, "HSE06": 0.87, "DD-RSH-CAM": 1.18}, {"member": "F", "note": "It is (+1/−1) in each method. At a charge of +3 and +1 it has taken one O's site in r²SCAN, so the atom without a site is the host's.", "r²SCAN": 2.25, "HSE06": 2.16, "DD-RSH-CAM": 2.53}, {"member": "Na", "note": "A hydrogen-like model gives it in each method.", "r²SCAN": 0.01, "HSE06": 0.01, "DD-RSH-CAM": 0.01}, {"member": "Al", "note": "None is counted, though there may be one, in r²SCAN. It isn't settled in HSE06 and DD-RSH-CAM."}, {"member": "Si", "note": "None is counted, though there may be one, in r²SCAN. It isn't settled in HSE06 and DD-RSH-CAM."}, {"member": "P", "note": "It is (+3/−1) in r²SCAN and HSE06. It is (+2/−1) in DD-RSH-CAM. It was also given starting structures that our other runs suggested, which other members may have lacked. At a charge of −3 it has taken one O's site in r²SCAN, so the atom without a site is the host's.", "r²SCAN": 0.73, "HSE06": 0.63, "DD-RSH-CAM": 1.01}, {"member": "Cl", "note": "It is (+1/−1) in each method. At a charge of +3, +1 and −1 it has taken one O's site in r²SCAN, so the atom without a site is the host's.", "r²SCAN": 2.03, "HSE06": 1.94, "DD-RSH-CAM": 2.33}, {"member": "Ar", "note": "It is (+2/0) in r²SCAN. It isn't settled in HSE06 and DD-RSH-CAM. At a charge of +4, +2 and 0 it has taken one O's site in r²SCAN, so the atom without a site is the host's. Its charges are probably the host's.", "r²SCAN": 2.2}, {"member": "K", "note": "A hydrogen-like model gives it in r²SCAN.", "r²SCAN": 0.01, "HSE06": 0.37, "DD-RSH-CAM": 1.05}, {"member": "Cr", "note": "A spread carrier makes it less sure in HSE06 and DD-RSH-CAM. It isn't settled in r²SCAN.", "HSE06": 0.18, "DD-RSH-CAM": 0.47}, {"member": "Co", "note": "It is (+1/−1) in DD-RSH-CAM.", "r²SCAN": 0.39, "HSE06": 0.17, "DD-RSH-CAM": 0.79}, {"member": "As", "note": "It is (+3/−1) in each method. It was also given starting structures that our other runs suggested, which other members may have lacked. At a charge of −1 and −3 it has taken one O's site in r²SCAN, so the atom without a site is the host's.", "r²SCAN": 0.98, "HSE06": 0.88, "DD-RSH-CAM": 1.31}, {"member": "Mo", "note": "It was also given starting structures that our other runs suggested, which other members may have lacked. At a charge of +6 and +5 it has taken one Ti's site in r²SCAN, so the atom without a site is the host's.", "r²SCAN": 0.85, "HSE06": 0.7, "DD-RSH-CAM": 1.08}, {"member": "Ru", "r²SCAN": 1.48, "HSE06": 1.36, "DD-RSH-CAM": 1.66}, {"member": "Pd", "r²SCAN": 1.03, "HSE06": 0.85, "DD-RSH-CAM": 1.19}, {"member": "W", "note": "It is (+3/0) in DD-RSH-CAM. It isn't settled in r²SCAN and HSE06. HSE06 isn't given the part of the larger supercell's change that it has already gained. It was also given starting structures that our other runs suggested, which other members may have lacked. At a charge of +6 and +5 it has taken one Ti's site in r²SCAN, so the atom without a site is the host's.", "DD-RSH-CAM": 1.13}, {"member": "Pt", "note": "None is counted, though there may be one, in r²SCAN. It isn't settled in HSE06 and DD-RSH-CAM."}, {"member": "Au", "note": "None is counted, though there may be one, in r²SCAN. It isn't settled in HSE06 and DD-RSH-CAM."}], "agreement": {"margin": 0.05, "all methods": {"on_each_member's_sign": {"agree": 11, "disagree": 0, "too_close_to_tell": 3}, "on_each_pair's_order": {"agree": 77, "disagree": 1, "too_close_to_tell": 13}}, "r²SCAN against DD-RSH-CAM": {"on_each_member's_sign": {"agree": 10, "disagree": 0, "too_close_to_tell": 3}, "on_each_pair's_order": {"agree": 65, "disagree": 1, "too_close_to_tell": 12}, "mean_difference": -0.312, "mean_absolute_difference_as_percent_of_the_mean_size": 26.7, "mean_absolute_difference_in_changes_between_members_as_percent_of_their_mean_size": 36.3}, "HSE06 against DD-RSH-CAM": {"on_each_member's_sign": {"agree": 12, "disagree": 0, "too_close_to_tell": 2}, "on_each_pair's_order": {"agree": 81, "disagree": 0, "too_close_to_tell": 10}, "mean_difference": -0.37, "mean_absolute_difference_as_percent_of_the_mean_size": 33.1, "mean_absolute_difference_in_changes_between_members_as_percent_of_their_mean_size": 28.2}}}, {"quantity": "the acceptor level, at which it turns negative, in eV above the valence-band top", "methods_and_checks": ["Each member is one guest atom in a supercell at one k-point, corrected for the cell's size, and usually by a larger cell in r²SCAN, which in narrow gaps has four. With VASP its structures were searched for in PBEsol and relaxed in r²SCAN, with rVV10 where that is named. The hybrids HSE06 and DD-RSH-CAM, in our DFT code, start mainly from those and from each other's, and r²SCAN's levels are set against HSE06's band edges, so the three aren't independent. Spin–orbit coupling is left out. Where an element has several sites, members may be on different ones. A value that isn't settled is left out, and the members' own records have further doubts. On 104 measured levels r²SCAN was 14% of the gap off on average, which passed our mark. It missed on 3d metals on a site and in Ge. On 105 measured levels HSE06 was 13% of the gap off on average, which passed our mark. It missed on 3d metals on a site, on interstitials and in Ge. On 98 measured levels DD-RSH-CAM was 16% of the gap off on average, which passed our mark. It missed on 3d metals on a site, on interstitials, in Ge, on single acceptors, on interstitial hydrogen and on 3d metals. The tests of the method as it's run here weren't blind: the calculation, and our rules for which values count, were refined after results on those cases had been seen, though nothing was fitted to them. In earlier blind tests against measurement, all three passed our mark on hydrogen and missed it on single donors, and r²SCAN passed it on 3d metals and missed it on single acceptors. A level in the gap is never negative, so the tally of signs says nothing here."], "members": [{"member": "H", "note": "It is (+1/−1) in r²SCAN.", "r²SCAN": 2.72, "HSE06": 2.98, "DD-RSH-CAM": 3.65}, {"member": "Li", "note": "None was found in each method."}, {"member": "C", "note": "It is (+3/−1) in DD-RSH-CAM. It was also given starting structures that our other runs suggested, which other members may have lacked. At a charge of −4 it has taken one O's site in r²SCAN, so the atom without a site is the host's.", "r²SCAN": 2.14, "HSE06": 2.28, "DD-RSH-CAM": 2.68}, {"member": "N", "note": "It was also given starting structures that our other runs suggested, which other members may have lacked. At a charge of −3 it has taken one O's site in r²SCAN, so the atom without a site is the host's.", "r²SCAN": 1.58, "HSE06": 1.63, "DD-RSH-CAM": 2.03}, {"member": "F", "note": "It is (+1/−1) in each method. At a charge of +3 and +1 it has taken one O's site in r²SCAN, so the atom without a site is the host's.", "r²SCAN": 0.8, "HSE06": 0.96, "DD-RSH-CAM": 1.33}, {"member": "Na", "note": "None was found in each method."}, {"member": "Mg", "note": "None is counted, though there may be one, in each method."}, {"member": "Al", "note": "None is counted, though there may be one, in r²SCAN. It isn't settled in HSE06 and DD-RSH-CAM."}, {"member": "Si", "note": "None is counted, though there may be one, in r²SCAN. It isn't settled in HSE06 and DD-RSH-CAM."}, {"member": "P", "note": "It is (+3/−1) in r²SCAN and HSE06. It is (+2/−1) in DD-RSH-CAM. It was also given starting structures that our other runs suggested, which other members may have lacked. At a charge of −3 it has taken one O's site in r²SCAN, so the atom without a site is the host's.", "r²SCAN": 2.33, "HSE06": 2.49, "DD-RSH-CAM": 2.85}, {"member": "Cl", "note": "It is (+1/−1) in each method. At a charge of +3, +1 and −1 it has taken one O's site in r²SCAN, so the atom without a site is the host's.", "r²SCAN": 1.03, "HSE06": 1.18, "DD-RSH-CAM": 1.53}, {"member": "Ar", "note": "None is counted, though there may be one, in r²SCAN. It isn't settled in HSE06 and DD-RSH-CAM. At a charge of +4, +2 and 0 it has taken one O's site in r²SCAN, so the atom without a site is the host's. Its charges are probably the host's."}, {"member": "K", "note": "None was found in each method."}, {"member": "Cr", "note": "None is counted, though there may be one, in each method."}, {"member": "Mn", "note": "None is counted, though there may be one, in each method."}, {"member": "Co", "note": "It is (+1/−1) in DD-RSH-CAM. None was found in r²SCAN.", "HSE06": 3.1, "DD-RSH-CAM": 3.07}, {"member": "Cu", "note": "None is counted, though there may be one, in each method."}, {"member": "Zn", "note": "None is counted, though there may be one, in each method."}, {"member": "As", "note": "It is (+3/−1) in each method. It was also given starting structures that our other runs suggested, which other members may have lacked. At a charge of −1 and −3 it has taken one O's site in r²SCAN, so the atom without a site is the host's.", "r²SCAN": 2.08, "HSE06": 2.24, "DD-RSH-CAM": 2.55}, {"member": "Mo", "note": "None is counted, though there may be one, in each method. It was also given starting structures that our other runs suggested, which other members may have lacked. At a charge of +6 and +5 it has taken one Ti's site in r²SCAN, so the atom without a site is the host's."}, {"member": "Ru", "note": "None is counted, though there may be one, in each method."}, {"member": "Pd", "note": "None is counted, though there may be one, in r²SCAN and HSE06. It isn't settled in DD-RSH-CAM."}, {"member": "Ag", "note": "None is counted, though there may be one, in each method."}, {"member": "Pt", "note": "None is counted, though there may be one, in r²SCAN. It isn't settled in HSE06 and DD-RSH-CAM."}, {"member": "Au", "note": "None is counted, though there may be one, in r²SCAN. It isn't settled in HSE06 and DD-RSH-CAM."}], "agreement": {"margin": 0.05, "all methods": {"on_each_member's_sign": {"agree": 8, "disagree": 0}, "on_each_pair's_order": {"agree": 26, "disagree": 1, "too_close_to_tell": 1}}, "DD-RSH-CAM against HSE06": {"on_each_member's_sign": {"agree": 8, "disagree": 0}, "on_each_pair's_order": {"agree": 26, "disagree": 1, "too_close_to_tell": 1}, "mean_difference": 0.354, "mean_absolute_difference_as_percent_of_the_mean_size": 17.1, "mean_absolute_difference_in_changes_between_members_as_percent_of_their_mean_size": 20.7}, "r²SCAN against HSE06": {"on_each_member's_sign": {"agree": 7, "disagree": 0}, "on_each_pair's_order": {"agree": 20, "disagree": 0, "too_close_to_tell": 1}, "mean_difference": -0.154, "mean_absolute_difference_as_percent_of_the_mean_size": 7.8, "mean_absolute_difference_in_changes_between_members_as_percent_of_their_mean_size": 7.3}}}, {"quantity": "formation energy from the elements at 0 K, with the Fermi level in mid-gap, in eV", "methods_and_checks": ["The guest comes from its element at 0 K, and any atom that it replaces returns to its own, so no compound limits their chemical potentials. The Fermi level is in the middle of HSE06's gap, and each method has its own lowest charge there. The elements have r²SCAN's structures and magnetic orders in each method, but for weak moments and moves worth under 0.05 eV, and any change that r²SCAN found in a larger supercell is added in each. Unless it's noted otherwise, the r²SCAN and rev-vdW-DF2 values are VASP's, shifted by our DFT code's difference from it on single points in r²SCAN. The HSE06 value comes from the same code and supercells as its levels, with no dispersion forces. The rev-vdW-DF2 value comes from single points in VASP on r²SCAN's structures and spins, at each charge within 0.5 eV of the lowest in r²SCAN. HSE06's and rev-vdW-DF2's formation energies haven't been checked against measurements."], "members": [{"member": "H", "r²SCAN": 0.25, "HSE06": 0.15, "rev-vdW-DF2": 0.32}, {"member": "Li", "r²SCAN": -1.2, "HSE06": -1.18, "rev-vdW-DF2": -1.11}, {"member": "C", "note": "The shift of VASP's values is 0.24 eV downwards. It was also given starting structures that our other runs suggested, which other members may have lacked. At a charge of −4 it has taken one O's site in r²SCAN, so the atom without a site is the host's.", "r²SCAN": 2.72, "HSE06": 2.18, "rev-vdW-DF2": 2.97}, {"member": "F", "note": "At a charge of +3 and +1 it has taken one O's site in r²SCAN, so the atom without a site is the host's.", "r²SCAN": -1.11, "HSE06": -0.72, "rev-vdW-DF2": -1.17}, {"member": "Na", "r²SCAN": 0.44, "HSE06": 0.58, "rev-vdW-DF2": 0.64}, {"member": "Mg", "r²SCAN": -1.32, "HSE06": -1.29, "rev-vdW-DF2": -1.08}, {"member": "Al", "r²SCAN": -2.14, "rev-vdW-DF2": -1.77}, {"member": "Si", "r²SCAN": -1.0, "rev-vdW-DF2": -0.66}, {"member": "P", "note": "It was also given starting structures that our other runs suggested, which other members may have lacked. At a charge of −3 it has taken one O's site in r²SCAN, so the atom without a site is the host's.", "r²SCAN": 1.44, "HSE06": 1.09, "rev-vdW-DF2": 1.55}, {"member": "Cl", "note": "At a charge of +3, +1 and −1 it has taken one O's site in r²SCAN, so the atom without a site is the host's.", "r²SCAN": 2.29, "HSE06": 2.69, "rev-vdW-DF2": 1.94}, {"member": "Ar", "note": "At a charge of +4, +2 and 0 it has taken one O's site in r²SCAN, so the atom without a site is the host's. Its charges are probably the host's.", "r²SCAN": 5.22, "HSE06": 5.56, "rev-vdW-DF2": 4.87}, {"member": "K", "r²SCAN": 2.47, "HSE06": 2.71, "rev-vdW-DF2": 2.4}, {"member": "Cr", "note": "HSE06's value rests on elemental Cr, and a hybrid is poorly suited to a magnetic metal.", "r²SCAN": -0.2, "HSE06": -0.56, "rev-vdW-DF2": 0.39}, {"member": "Mn", "note": "The charge in mid-gap is +3 in r²SCAN, +3 in HSE06, +2 in rev-vdW-DF2. HSE06's value rests on elemental Mn, and a hybrid is poorly suited to a magnetic metal.", "r²SCAN": -0.44, "HSE06": -0.74, "rev-vdW-DF2": 0.22}, {"member": "Co", "note": "The charge in mid-gap is +2 in r²SCAN, +2 in HSE06, +1 in rev-vdW-DF2. HSE06's value rests on elemental Co, and a hybrid is poorly suited to a magnetic metal.", "r²SCAN": 1.02, "HSE06": 0.42, "rev-vdW-DF2": 1.16}, {"member": "Cu", "note": "The charge in mid-gap is +2 in r²SCAN, +2 in HSE06, +1 in rev-vdW-DF2.", "r²SCAN": 1.85, "HSE06": 1.69, "rev-vdW-DF2": 2.0}, {"member": "Zn", "r²SCAN": 1.07, "HSE06": 1.04, "rev-vdW-DF2": 1.33}, {"member": "As", "note": "It was also given starting structures that our other runs suggested, which other members may have lacked. At a charge of −1 and −3 it has taken one O's site in r²SCAN, so the atom without a site is the host's.", "r²SCAN": 3.2, "HSE06": 2.99, "rev-vdW-DF2": 3.14}, {"member": "Mo", "note": "HSE06's value rests on elemental Mo, and a hybrid is poorly suited to a metal with partly filled d bands. It was also given starting structures that our other runs suggested, which other members may have lacked. At a charge of +6 and +5 it has taken one Ti's site in r²SCAN, so the atom without a site is the host's.", "r²SCAN": 2.35, "HSE06": 2.17, "rev-vdW-DF2": 2.79}, {"member": "Ru", "note": "The charge in mid-gap is +1 in r²SCAN, +1 in HSE06, 0 in rev-vdW-DF2. HSE06's value rests on elemental Ru, and a hybrid is poorly suited to a metal with partly filled d bands.", "r²SCAN": 2.94, "HSE06": 2.58, "rev-vdW-DF2": 2.83}, {"member": "Pd", "note": "HSE06's value rests on elemental Pd, and a hybrid is poorly suited to a metal with partly filled d bands.", "r²SCAN": 2.46, "HSE06": 2.17, "rev-vdW-DF2": 2.56}, {"member": "Ag", "r²SCAN": 3.3, "HSE06": 3.31, "rev-vdW-DF2": 3.35}, {"member": "Ta", "note": "HSE06 isn't given the part of the larger supercell's change that it has already gained. It was also given starting structures that our other runs suggested, which other members may have lacked. At a charge of +5 and +4 it has taken one Ti's site in r²SCAN, so the atom without a site is the host's.", "r²SCAN": -1.43, "rev-vdW-DF2": -0.91}, {"member": "W", "note": "The shift of VASP's values is 0.40 eV downwards. HSE06 isn't given the part of the larger supercell's change that it has already gained. It was also given starting structures that our other runs suggested, which other members may have lacked. At a charge of +6 and +5 it has taken one Ti's site in r²SCAN, so the atom without a site is the host's.", "r²SCAN": 1.26, "rev-vdW-DF2": 1.63}, {"member": "Pt", "note": "HSE06's value rests on elemental Pt, and a hybrid is poorly suited to a metal with partly filled d bands.", "r²SCAN": 2.77, "HSE06": 2.5, "rev-vdW-DF2": 2.88}, {"member": "Au", "r²SCAN": 4.46, "rev-vdW-DF2": 4.43}], "agreement": {"margin": 0.1, "all methods": {"on_each_member's_sign": {"agree": 24, "disagree": 2}, "on_each_pair's_order": {"agree": 291, "disagree": 16, "too_close_to_tell": 18}}, "rev-vdW-DF2 against r²SCAN": {"on_each_member's_sign": {"agree": 24, "disagree": 2}, "on_each_pair's_order": {"agree": 304, "disagree": 6, "too_close_to_tell": 15}, "mean_difference": 0.155, "mean_absolute_difference_as_percent_of_the_mean_size": 12.1, "mean_absolute_difference_in_changes_between_members_as_percent_of_their_mean_size": 12.7}, "HSE06 against r²SCAN": {"on_each_member's_sign": {"agree": 21, "disagree": 0}, "on_each_pair's_order": {"agree": 189, "disagree": 8, "too_close_to_tell": 13}, "mean_difference": -0.104, "mean_absolute_difference_as_percent_of_the_mean_size": 13.3, "mean_absolute_difference_in_changes_between_members_as_percent_of_their_mean_size": 16.8}}}, {"quantity": "its charge with the Fermi level in mid-gap", "methods_and_checks": ["Each member is one guest atom in a supercell at one k-point, corrected for the cell's size, and usually by a larger cell in r²SCAN, which in narrow gaps has four. With VASP its structures were searched for in PBEsol and relaxed in r²SCAN, with rVV10 where that is named. The hybrids HSE06 and DD-RSH-CAM, in our DFT code, start mainly from those and from each other's, and r²SCAN's levels are set against HSE06's band edges, so the three aren't independent. Spin–orbit coupling is left out. Where an element has several sites, members may be on different ones. A value that isn't settled is left out, and the members' own records have further doubts. On 104 measured levels r²SCAN was 14% of the gap off on average, which passed our mark. It missed on 3d metals on a site and in Ge. On 105 measured levels HSE06 was 13% of the gap off on average, which passed our mark. It missed on 3d metals on a site, on interstitials and in Ge. On 98 measured levels DD-RSH-CAM was 16% of the gap off on average, which passed our mark. It missed on 3d metals on a site, on interstitials, in Ge, on single acceptors, on interstitial hydrogen and on 3d metals. The tests of the method as it's run here weren't blind: the calculation, and our rules for which values count, were refined after results on those cases had been seen, though nothing was fitted to them. In earlier blind tests against measurement, all three passed our mark on hydrogen and missed it on single donors, and r²SCAN passed it on 3d metals and missed it on single acceptors. In the tallies, a charge of 0 or two equal charges count as too close to tell."], "members": [{"member": "H", "r²SCAN": 1.0, "HSE06": 1.0, "DD-RSH-CAM": 1.0}, {"member": "Li", "r²SCAN": 1.0, "HSE06": 1.0, "DD-RSH-CAM": 1.0}, {"member": "C", "note": "It was also given starting structures that our other runs suggested, which other members may have lacked. At a charge of −4 it has taken one O's site in r²SCAN, so the atom without a site is the host's.", "r²SCAN": 4.0, "HSE06": 4.0, "DD-RSH-CAM": 4.0}, {"member": "F", "note": "At a charge of +3 and +1 it has taken one O's site in r²SCAN, so the atom without a site is the host's.", "r²SCAN": -1.0, "HSE06": -1.0, "DD-RSH-CAM": -1.0}, {"member": "Na", "r²SCAN": 1.0, "HSE06": 1.0, "DD-RSH-CAM": 1.0}, {"member": "Mg", "r²SCAN": 2.0, "HSE06": 2.0, "DD-RSH-CAM": 2.0}, {"member": "Al", "r²SCAN": 3.0}, {"member": "Si", "r²SCAN": 4.0}, {"member": "P", "note": "It was also given starting structures that our other runs suggested, which other members may have lacked. At a charge of −3 it has taken one O's site in r²SCAN, so the atom without a site is the host's.", "r²SCAN": 3.0, "HSE06": 3.0, "DD-RSH-CAM": 3.0}, {"member": "Cl", "note": "At a charge of +3, +1 and −1 it has taken one O's site in r²SCAN, so the atom without a site is the host's.", "r²SCAN": -1.0, "HSE06": -1.0, "DD-RSH-CAM": -1.0}, {"member": "Ar", "note": "At a charge of +4, +2 and 0 it has taken one O's site in r²SCAN, so the atom without a site is the host's. Its charges are probably the host's.", "r²SCAN": 0.0, "HSE06": 0.0, "DD-RSH-CAM": 0.0}, {"member": "K", "r²SCAN": 1.0, "HSE06": 1.0, "DD-RSH-CAM": 1.0}, {"member": "Cr", "r²SCAN": 2.0, "HSE06": 2.0, "DD-RSH-CAM": 2.0}, {"member": "Mn", "r²SCAN": 3.0, "HSE06": 3.0, "DD-RSH-CAM": 3.0}, {"member": "Co", "r²SCAN": 2.0, "HSE06": 2.0, "DD-RSH-CAM": 2.0}, {"member": "Cu", "r²SCAN": 2.0, "HSE06": 2.0, "DD-RSH-CAM": 2.0}, {"member": "Zn", "r²SCAN": 2.0, "HSE06": 2.0, "DD-RSH-CAM": 2.0}, {"member": "As", "note": "It was also given starting structures that our other runs suggested, which other members may have lacked. At a charge of −1 and −3 it has taken one O's site in r²SCAN, so the atom without a site is the host's.", "r²SCAN": 3.0, "HSE06": 3.0, "DD-RSH-CAM": 3.0}, {"member": "Mo", "note": "It was also given starting structures that our other runs suggested, which other members may have lacked. At a charge of +6 and +5 it has taken one Ti's site in r²SCAN, so the atom without a site is the host's.", "r²SCAN": 4.0, "HSE06": 4.0, "DD-RSH-CAM": 4.0}, {"member": "Ru", "r²SCAN": 1.0, "HSE06": 1.0, "DD-RSH-CAM": 1.0}, {"member": "Pd", "r²SCAN": 2.0, "HSE06": 2.0}, {"member": "Ag", "r²SCAN": 1.0, "HSE06": 1.0, "DD-RSH-CAM": 1.0}, {"member": "Ta", "note": "HSE06 isn't given the part of the larger supercell's change that it has already gained. It was also given starting structures that our other runs suggested, which other members may have lacked. At a charge of +5 and +4 it has taken one Ti's site in r²SCAN, so the atom without a site is the host's.", "r²SCAN": 4.0}, {"member": "W", "note": "HSE06 isn't given the part of the larger supercell's change that it has already gained. It was also given starting structures that our other runs suggested, which other members may have lacked. At a charge of +6 and +5 it has taken one Ti's site in r²SCAN, so the atom without a site is the host's.", "r²SCAN": 5.0}, {"member": "Pt", "r²SCAN": 2.0, "HSE06": 2.0, "DD-RSH-CAM": 2.0}, {"member": "Au", "r²SCAN": 1.0}], "agreement": {"all methods": {"on_each_member's_sign": {"agree": 20, "disagree": 0, "too_close_to_tell": 1}, "on_each_pair's_order": {"agree": 169, "disagree": 0, "too_close_to_tell": 41}}, "HSE06 against r²SCAN": {"on_each_member's_sign": {"agree": 20, "disagree": 0, "too_close_to_tell": 1}, "on_each_pair's_order": {"agree": 169, "disagree": 0, "too_close_to_tell": 41}, "mean_difference": 0.0, "mean_absolute_difference_as_percent_of_the_mean_size": 0.0, "mean_absolute_difference_in_changes_between_members_as_percent_of_their_mean_size": 0.0}, "DD-RSH-CAM against r²SCAN": {"on_each_member's_sign": {"agree": 19, "disagree": 0, "too_close_to_tell": 1}, "on_each_pair's_order": {"agree": 155, "disagree": 0, "too_close_to_tell": 35}, "mean_difference": 0.0, "mean_absolute_difference_as_percent_of_the_mean_size": 0.0, "mean_absolute_difference_in_changes_between_members_as_percent_of_their_mean_size": 0.0}}}, {"quantity": "the distance from the guest to its nearest atom at that charge, in Å", "methods_and_checks": ["It is VASP's, in the first supercell, after a search in PBEsol, and wasn't checked against measurement. Each functional relaxes from the last one's structure, and stops once it's predicted to gain under 8 meV more (16 in r²SCAN, after its first step), so distances may be a few hundredths of an Å off its own minimum, or still the last one's."], "members": [{"member": "H", "r²SCAN": 0.98}, {"member": "Li", "r²SCAN": 1.93}, {"member": "C", "note": "It was also given starting structures that our other runs suggested, which other members may have lacked. At a charge of −4 it has taken one O's site in r²SCAN, so the atom without a site is the host's.", "r²SCAN": 1.28}, {"member": "F", "note": "At a charge of +3 and +1 it has taken one O's site in r²SCAN, so the atom without a site is the host's.", "r²SCAN": 2.12}, {"member": "Na", "r²SCAN": 2.19}, {"member": "Mg", "r²SCAN": 1.93}, {"member": "Al", "r²SCAN": 1.79}, {"member": "Si", "r²SCAN": 1.68}, {"member": "P", "note": "It was also given starting structures that our other runs suggested, which other members may have lacked. At a charge of −3 it has taken one O's site in r²SCAN, so the atom without a site is the host's.", "r²SCAN": 1.69}, {"member": "Cl", "note": "At a charge of +3, +1 and −1 it has taken one O's site in r²SCAN, so the atom without a site is the host's.", "r²SCAN": 2.46}, {"member": "Ar", "note": "At a charge of +4, +2 and 0 it has taken one O's site in r²SCAN, so the atom without a site is the host's. Its charges are probably the host's.", "r²SCAN": 2.48}, {"member": "K"}, {"member": "Cr", "r²SCAN": 1.93}, {"member": "Mn", "r²SCAN": 1.86}, {"member": "Co", "r²SCAN": 1.83}, {"member": "Cu", "r²SCAN": 1.91}, {"member": "Zn", "r²SCAN": 1.97}, {"member": "As", "note": "It was also given starting structures that our other runs suggested, which other members may have lacked. At a charge of −1 and −3 it has taken one O's site in r²SCAN, so the atom without a site is the host's.", "r²SCAN": 1.86}, {"member": "Mo", "note": "It was also given starting structures that our other runs suggested, which other members may have lacked. At a charge of +6 and +5 it has taken one Ti's site in r²SCAN, so the atom without a site is the host's.", "r²SCAN": 1.97}, {"member": "Ru", "r²SCAN": 2.06}, {"member": "Pd", "r²SCAN": 1.99}, {"member": "Ag", "r²SCAN": 2.31}, {"member": "Ta", "note": "HSE06 isn't given the part of the larger supercell's change that it has already gained. It was also given starting structures that our other runs suggested, which other members may have lacked. At a charge of +5 and +4 it has taken one Ti's site in r²SCAN, so the atom without a site is the host's.", "r²SCAN": 1.85}, {"member": "W", "note": "HSE06 isn't given the part of the larger supercell's change that it has already gained. It was also given starting structures that our other runs suggested, which other members may have lacked. At a charge of +6 and +5 it has taken one Ti's site in r²SCAN, so the atom without a site is the host's.", "r²SCAN": 1.78}, {"member": "Pt", "r²SCAN": 2.01}, {"member": "Au", "r²SCAN": 2.06}]}]}